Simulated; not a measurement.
{"formula": "YZr5", "space_group": "P-62m", "property": "optical response and colour of a metal", "method": {"name": "r²SCAN", "program": "dft", "known_error": "In our tests on 21 metals, its reflectance near 633 nm missed the measured one by 4 percentage points in the median, but by 19 to 28 in copper, TiN and AuAl₂, and in an earlier test by 38 in VN."}, "notes": ["The spectrum is that of independent particles, without local fields or spin–orbit coupling. The free electrons' damping isn't calculated, but taken as 0.1 eV. The transitions between bands are smeared by 0.1 eV, and their lifetimes, which would smooth peaks and dips, are left out.", "A reflectance is a flat surface's at normal incidence, and the colour is that of its mirror reflection in daylight. They and ε are means over polarisations. The film is free-standing and has that mean ε, and the sunlight is AM1.5G. The sphere is far smaller than the wavelength, and a value for a range is a mean over photon energy.", "The lowest plasmon is taken as the first energy at which ε₁ rises through zero with an ε₂ under 2, or under 5 if that zero is sharp. The strongest peak of energy loss can lie far higher. Over 8 eV ε₁ often grazes zero, so the plasmon can be many eV wide, and another zero could have counted. Its energy hasn't been tested against measurement."], "structure": {"cell": {"a": 5.74, "c": 5.19}, "sites": [["Y", "1a", 0, 0, 0], ["Zr", "2c", "1/3", "2/3", 0], ["Zr", "3g", 0.3519, 0, 0.5]], "relaxed_in": "r²SCAN", "starting_structure": "a calculated one from the Open Quantum Materials Database"}, "values": {"unscreened_plasma_energy_of_free_electrons_eV": 3.01, "least_unscreened_plasma_energy_over_polarisations_eV": 2.59, "polarisation_of_plasmon_and_onset": "across c", "lowest_plasmon_eV": 9.31, "interband_onset_eV": null, "reflectance_percent": {"450 nm": 62, "550 nm": 61, "633 nm": 62, "650 nm": 61}, "permittivity_at_633_nm": {"ε1": -1.5, "ε2": 32}, "interband_ε2": {"0.5 eV": 51, "0.75 eV": 64, "1 eV": 51, "1.25 eV": 35, "1.5 eV": 31, "2 eV": 31, "3 eV": 15, "5 eV": 6.8}, "plasmonic_quality_−ε1/ε2_at_633_nm": 0.05, "colour_CIELAB": {"L*": 83, "a*": 0, "b*": 0, "C*": 0}, "sunlight_absorbed_by_an_opaque_piece_percent": 38, "daylight_through_a_10_nm_film_percent": 16, "width_of_hyperbolic_range_eV": 0.0, "absorption_of_a_small_sphere_in_water_um2_per_um3": {"400 to 700 nm": 12, "700 to 1350 nm": 4.0}, "mean_interband_ε2_from_800_to_2500_nm": 47}, "ground_state": {"method": "r²SCAN", "program": "dft", "energy_above_hull_meV_per_atom": 48, "magnetic_order": "none"}, "notes_on_the_results": {"notes": ["The free electrons' plasma energy is 3.01 eV (3.2 across c and 2.6 along c). The plasmon is given for light polarised across c, where the crystal conducts best. That polarisation's ε₁ first rises through zero at 0.48 eV, but with an ε₂ of 53 that is too damped to count as a plasmon. The lowest zero that is sharp, or has little loss, is the plasmon at 9.31 eV.", "Up to 8 eV, the mean ε₂ of the transitions between bands has a local peak of 64 at 0.8 eV. For light polarised across c, the ε₂ of the transitions between bands is already over 1 at 0.3 eV, the lowest energy that is looked at, so no onset is given. A clear window, in which it stays under 1 just above the plasmon, is looked for only where the plasmon lies under 5 eV.", "At 633 nm, by axis, ε is 1.5 + 30i across c and −7.5 + 35i along c. Depending on the polarisation, it reflects 59% across c and 66% along c, a contrast of 7 points.", "The absorption of a small sphere of it in water has no strong, clear peak between 0.5 and 5 eV, but rises to 79 μm² per μm³ by 5 eV. The sphere's plasmon needs ε₁ near −3.5 and a small ε₂.", "From 0.88 eV to 1.39 eV, ε₁ is negative for one polarisation and positive for another, and that is the widest of several such stretches. But to count as hyperbolic it has to be larger in size than ε₂ in both, and no such range is 0.05 eV wide. Within that stretch it comes nearest at 1.03 eV, where ε is 3.7 + 43i across c and −5.3 + 66i along c."]}, "run_times": {"this_property": ["r²SCAN single point with independent-particle optics (6 atoms, 576 k-points, 109 bands, k·p interpolation between the k-points): 58 s on 4 vCPUs (AMD EPYC)."]}}